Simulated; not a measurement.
{"formula": "WSi2", "space_group": "I4/mmm", "property": "phonon-limited electrical resistivity", "method": {"name": "Harmonic phonons and their coupling to the electrons by linear response in r²SCAN, without spin–orbit coupling, and then the Boltzmann equation, whose result our own script scales to the converged plasma energy", "program": "dft", "known_error": "In our tests it gave 0.35 to 1.6 times the measured resistivities of 37 compounds, and typically 0.85 times."}, "notes": ["The mesh of phonons stands for a supercell 12 Å wide. The electrons' smearing of 0.4 eV, with which the phonons were calculated, can hide a weak charge-density wave.", "The resistivity that is given without an axis is the inverse of the conductivity's mean over directions, the mean free path is a mean too, and the plasma energy a root mean square.", "Spin–orbit coupling is left out, which may matter with W.", "In our tests on 20 superconductors, λ in r²SCAN was typically 1.5 times the value inferred from experiment."], "caution": "The crystal's structure or ground state is in some doubt; see the notes after the results.", "values": {"resistivity_300K_microohm_cm": 10, "resistivity_by_axis_300K_microohm_cm": {"a": 12, "c": 8.2}, "resistivity_rise_300K_percent_per_K": 0.41, "resistivity_77K_microohm_cm": 0.98, "resistivity_of_8nm_wire_along_best_of_three_axes_300K_microohm_cm": 24, "current_weighted_mean_free_path_300K_nm": 51, "drude_lifetime_300K_fs": 64, "electronic_thermal_conductivity_by_wiedemann_franz_300K_W_per_m_K": 71, "plasma_energy_eV": 2.7, "root_mean_square_fermi_speed_1e6_m_per_s": 0.77, "states_of_both_spins_at_fermi_level_per_eV_per_atom": 0.06, "electron_phonon_coupling_lambda": 0.08, "transport_electron_phonon_coupling": 0.07, "phonon_energy_below_which_half_of_the_transport_coupling_lies_meV": 32}, "measured": ["The measured resistivity is 11.2 μΩ cm, along c, at 300 K, on a single crystal (Koster et al., Chemistry of Materials, 2023).", "The measured resistivity is 14.3 μΩ cm, in the basal plane, at 300 K, on a single crystal (Koster et al., Chemistry of Materials, 2023).", "A measured resistivity includes scattering by defects, and in a magnet by spins.", "Measured: plasma energy 1.7 eV (in the basal plane, optical).", "Measured: plasma energy 1.8 eV (along c, optical).", "Measured: resistivity 12.5 μΩ cm (293 K).", "Measured: resistivity 12.9 μΩ cm (single crystal, along c, 293 K).", "Measured: resistivity 70 μΩ cm.", "Measured: resistivity 13 μΩ cm (tetragonal)."], "structure": {"cell": {"a": 3.212, "c": 7.803}, "sites": [["W", "2a", 0, 0, 0], ["Si", "4e", 0, 0, 0.3349]], "relaxed_in": "r²SCAN", "starting_structure": "a measured one from the Crystallography Open Database"}, "ground_state": {"method": "r²SCAN", "program": "dft", "energy_above_hull_meV_per_atom": 0, "magnetic_order": "none"}, "notes_on_the_results": {"notes": ["In μΩ cm, the resistivity is 1207 times the transport coupling, λ_tr, over the square of the plasma energy in eV, times 0.88 for how fully 300 K excites the phonons, and times 0.98 for the rest: the current favours the states that scatter least, and the bands change within kT of the Fermi level. The rise with temperature and the value at 77 K are by Ziman's formula, which at 77 K lay 10 to 80% above the full Boltzmann equation in our tests.", "The wire is a square one along c, the best of three directions at right angles, whose walls scatter every electron diffusely.", "The mean free path isn't scaled to the converged plasma energy, and its convergence with the mesh for the Fermi surface wasn't checked. With an eighth of the points on the mesh for the Fermi surface, the resistivity comes out within 1%, and the wire's differs by 4%. The full mesh's density of states is within 3% of the converged one. The phonons' own mesh wasn't refined. The phonons were calculated directly at only some of the wavevectors that would double the primitive cell, so an instability there could be missed. They are only interpolated at q = (0.5, 0, 0.5) in the reciprocal axes of the cell that is given.", "The remaining notes are on the crystal's structure and ground state.", "Learned potentials relaxed some other structures of this formula and put them higher, and DFT didn't calculate them, so one may still be lower."]}, "run_times": {"this_property": ["r²SCAN single point (3 atoms, 200 k-points): 1 s on 4 vCPUs (AMD EPYC).", "r²SCAN relaxation (3 atoms, 972 k-points, 3 steps): 11 s on 4 vCPUs (Intel Xeon).", "r²SCAN relaxation (3 atoms, 5,400 k-points, 4 steps): 8 s on 16 vCPUs (AMD EPYC).", "r²SCAN DFPT electron–phonon coupling with its ground state, Boltzmann resistivity and Eliashberg equations (3 atoms, 864 k-points, 32-point q-mesh, 16,384-point fine k- and q-mesh): 8.2 min on 16 vCPUs (AMD EPYC).", "Together these used 2.2 vCPU-hours."]}}